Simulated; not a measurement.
{"formula": "CeFe4P12", "space_group": "Im-3", "property": "the band gap in LAK, TASK, mTASK or HLE17, semilocal stand-ins for a hybrid", "method": {"name": "a meta-GGA made for gaps, starting from the crystal as relaxed in r²SCAN", "program": "VASP 6.6.1", "settings": {"functional": "LAK"}, "run_in": "LAK", "in_general": "Each meta-GGA is self-consistent on the ground state's structure and magnetic order, without spin–orbit coupling. Against measured gaps, our mean signed errors for s–p semiconductors and for insulators over 4.5 eV were: TASK +0.1 and −0.5 eV, mTASK +0.4 and +0.5, LAK −0.2 and −2.4, HLE17 −0.3 and −1.7, and r²SCAN −0.6 and −2.5. All were low for oxides with empty d shells, and TASK averaged −0.7 in oxides and fluorides. VASP gives the levels, and our own scripts find the band edges. Any check in GPAW calls Libxc through a wrapper of our own for LAK and HLE17, and makes some of its PAW files afresh.", "caveats": ["In an insulator, potentials of this kind put the f levels of Ce too near the Fermi level. So a real gap that involves them usually comes out too small, and is often missing where the shell holds electrons."]}, "notes": ["In an insulator, potentials of this kind put the f levels of Ce too near the Fermi level. So a real gap that involves them usually comes out too small, and is often missing where the shell holds electrons."], "values": {"band_gap_in_LAK_in_eV": 0.59, "excess_of_the_least_direct_gap_over_the_band_gap_in_LAK_in_eV": 0.04}, "structure": {"cell": {"a": 7.761}, "sites": [["Ce", "2a", 0, 0, 0], ["Fe", "8c", 0.25, 0.25, 0.25], ["P", "24g", 0, 0.151, 0.3513]], "relaxed_in": "r²SCAN", "starting_structure": "a calculated one from the Materials Project"}, "notes_on_the_results": {"notes": ["Band gap in LAK, by VASP, on the structure that r²SCAN gave: 0.59 eV, indirect, from Γ to a point near k = (0.73, 0.27, 0.27). The least direct gap is 0.62 eV, at Γ. Here k is in the reciprocal axes of the conventional cell.", "Band gap in r²SCAN itself, by our DFT code in the ground state: 0.55 eV, indirect, from Γ to a point near k = (0.46, 0, 0.32)."]}, "run_times": {"this_calculation": ["VASP, LAK ground state and band-edge search (17 atoms, 5×5×5 k-mesh): 11 min on 16 vCPUs (Intel Xeon)."]}}